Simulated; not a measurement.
{"formula": "YMnInBr6", "space_group": "P-31c", "property": "magnetic ground state among collinear orders", "method": {"name": "r²SCAN+U+rVV10 (U = 1.7 eV on Mn)", "program": "dft", "known_error": "On oxides and halides with a U in our tests, it told rightly whether a magnet has a net moment or is an antiferromagnet in 158 of 184, missed measured ordered moments by 0.3 μB on average, and gave an order to 10 of 11 that really have none. Its competing phases and elements may have used any of our builds. Put on one zero, their energies agreed within 0.13 meV per atom in nine of ten, but about one magnetic run in fifty ended in another state."}, "notes": ["The moments are spins alone, and a site's is that within a sphere whose radius is about 0.4 of its atom's shortest bond.", "In our tests on five chlorides and bromides, the gap in r²SCAN with a U was up to 1.5 eV too narrow."], "caution": "Some of these results are doubtful; see the notes after them.", "structure": {"cell": {"a": 7.09, "c": 13.833}, "sites": [["Y", "2c", "1/3", "2/3", 0.25], ["Mn", "2d", "2/3", "1/3", 0.25], ["In", "2b", 0, 0, 0], ["Br", "12i", 0.0103, 0.3768, 0.635]], "relaxed_in": "r²SCAN+U+rVV10 (U = 1.7 eV on Mn)", "starting_structure": "a calculated one from the Alexandria database"}, "values": {"magnetic_order": "antiferromagnetic", "kind_of_order_is_decided_in_this_method": false, "net_moment_μB_per_formula_unit": 0.0, "site_moments_μB": {"Mn": [4.56, -4.56]}, "list_of_orders": [{"order": "spins opposed in 2/3 of the Mn–Mn pairs at 7.09 Å and 1/3 at 8.04 Å", "energy_meV_per_magnetic_atom": -0.5}, {"order": "the ground state's order (spins opposed in none of the Mn–Mn pairs at 7.09 Å and all at 8.04 Å)", "energy_meV_per_magnetic_atom": -0.5}, {"order": "spins opposed in 2/3 of the Mn–Mn pairs at 7.09 Å and half at 8.04 Å", "energy_meV_per_magnetic_atom": -0.3}, {"order": "spins opposed in none of the Mn–Mn pairs at 7.09 Å and half at 8.04 Å", "energy_meV_per_magnetic_atom": -0.2}, {"order": "parallel spins", "energy_meV_per_magnetic_atom": 0}]}, "ground_state": {"method": "r²SCAN+U+rVV10", "program": "dft", "energy_above_hull_meV_per_atom": 34}, "notes_on_the_results": {"notes": ["By their coarse meshes of k-points, the list's energies can be several meV off.", "The magnetic order is undecided, since the lowest states are too close to rank with confidence. One of them has a net moment of 5.0 μB per formula unit, and the values are for another. Spins are parallel out to 7.09 Å, and opposed in all of the Mn–Mn pairs at 8.04 Å and in all at 10.72 Å. The spins form alternating (001) layers, 6.9 Å apart. With its spins parallel, the net moment is 5.00 μB per formula unit, which counts the spin outside the spheres too. The spins lie 7.1 Å or more apart and hardly couple, so they would be paramagnetic at all but the lowest temperatures.", "This is the lowest state found from six collinear starts. The list's distances and energies, per Mn, are from rougher runs with fewer k-points, on the structure relaxed from parallel spins. With the full k-points, and relaxed only where that promised a gain, this state lies 0.5 meV per Mn below parallel spins. Relaxing this order promised next to no gain, so its structure is the one to which the parallel start relaxed. The gap depends on the order: in r²SCAN+U+rVV10 and on the same k-points, another state, with a net moment of 5.0 μB per formula unit, has a gap that is 0.15 eV narrower. The list leaves out further states, from −0.1 up."]}}